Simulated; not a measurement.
{"formula": "Rb2Nb2P2S11", "space_group": "P2_1/m", "property": "refractive index and optical absorption", "method": {"name": "r²SCAN+rVV10 by independent particles, moved to HSE06's gap, without excitons, local fields, phonons or spin–orbit coupling", "program": "dft", "known_error": "In our tests on 54 crystals with direct gaps over 1.2 eV, it missed the refractive index measured below the gap by 3% on average, while Abbe numbers were about a quarter too high, and absorption near the edge was often only half the measured."}, "notes": ["The onsets share the error of HSE06's gap. In our tests on 150 semiconductors to which it gave 1 to 4 eV, HSE06 missed the measured gap by 0.3 eV on average, and was up to about 1 eV too narrow in ionic ones.", "Coordinates of k are in the reciprocal axes of the conventional cell.", "The remaining notes are on the crystal's structure and ground state.", "The gap in r²SCAN+rVV10 is typically 20 to 30% too narrow, by our tests."], "structure": {"cell": {"a": 6.738, "b": 7.045, "c": 18.313, "beta": 97.98}, "sites": [["Rb", "2e", 0.2272, 0.25, 0.0091], ["Rb", "2e", 0.255, 0.25, 0.4955], ["Nb", "4f", 0.2996, 0.0497, 0.7444], ["P", "2e", 0.6885, 0.25, 0.3955], ["P", "2e", 0.7965, 0.25, 0.1237], ["S", "2e", 0.0512, 0.25, 0.6839], ["S", "2e", 0.4392, 0.25, 0.8488], ["S", "2e", 0.5377, 0.25, 0.1759], ["S", "2e", 0.6127, 0.25, 0.7686], ["S", "2e", 0.7316, 0.25, 0.0139], ["S", "2e", 0.7742, 0.25, 0.5033], ["S", "2e", 0.9055, 0.25, 0.3264], ["S", "4f", 0.0448, 0.5157, 0.8364], ["S", "4f", 0.4887, 0.5204, 0.6396]], "relaxed_in": "r²SCAN+rVV10", "starting_structure": "a measured one from the Crystallography Open Database"}, "values": {"refractive_index_at_long_wavelengths": 2.3, "electronic_permittivity": 5.31, "refractive_index_at_589_nm": 2.45, "refractive_index_at_589_nm_by_polarisation": {"nearly perpendicular to the bc plane": 2.35, "at 4° from c": 2.47, "along b": 2.55}, "birefringence_at_long_wavelengths": 0.159, "birefringence_at_589_nm": 0.198, "abbe_number": null, "onset_of_direct_absorption_at_1_per_μm_eV": 2.77, "onset_above_band_gap_eV": 0.66, "onset_of_direct_absorption_at_10_per_μm_eV": 3.14, "direct_absorption_at_589_nm_per_μm": 0, "efficiency_of_an_ideal_solar_cell_0.5_μm_thick_by_direct_absorption_percent": 8.4}, "ground_state": {"method": "r²SCAN+rVV10", "program": "dft", "energy_above_hull_meV_per_atom": 0, "magnetic_order": "none"}, "notes_on_the_results": {"notes": ["Every transition is moved up by 0.76 eV, which makes the least direct gap 2.12 eV, as in HSE06. That is also its band gap, to within 0.02 eV.", "The transition across r²SCAN+rVV10's least direct gap, at a point near k = (0.03, 0, −0.17), is forbidden or nearly so: its Kane energy 2|p|²/m is under 0.01 eV. The first transition at that point whose mean Kane energy is 1 eV or more lies 1.67 eV higher.", "Direct absorption that is under 1 per μm, but can still matter in a thick piece, begins at the least direct gap of 2.12 eV.", "Some polarisation reaches 1 per μm at 2.49 eV, and at 3.10 eV all of them do, a spread of 0.61 eV. The first polarisation lies along b and the last along c, 90° apart. In between, the strongest absorption falls back to 0.27 per μm, at 2.67 eV.", "Up to 9 eV, the mean ε₂, smoothed by 0.1 eV, has 5 peaks, of which the lowest in energy and the most prominent are 2.2 at 3.3 eV, 6.1 at 4.3 eV, 6.0 at 5.6 eV and 6.2 at 8.0 eV.", "The mean index rises by 0.1164 from 656 to 486 nm, for an Abbe number of 12.5, which doesn't count, since the crystal absorbs at or near those wavelengths.", "Sunlight (AM1.5G) offers 12.2 mA/cm² above the band gap of 2.11 eV, of which a film 500 nm thick on a mirror, with no reflection at its front, absorbs 5.1. With only the radiative loss of a perfect absorber with that gap, a film's efficiency would be 8.4%."]}, "run_times": {"this_property": ["HSE06 single point with band energies (34 atoms, 12 k-points, bands at 7 k-points): 45 s on 32 vCPUs (AMD EPYC).", "r²SCAN+rVV10 single point with independent-particle optics, 2 runs (34 atoms, 24 k-points): 36 s (1 k-point for the optics, 71 empty bands) and 11 min (176 empty bands, k·p interpolation between the k-points) on 16 vCPUs (AMD EPYC).", "Together these used 3.4 vCPU-hours."]}}